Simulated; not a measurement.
{"formula": "AgSbS2", "space_group": "C2/c", "property": "Seebeck coefficient against doping and temperature", "of": {"carriers": "holes"}, "method": {"name": "Boltzmann equation at a constant relaxation time, on r²SCAN's bands with spin–orbit coupling", "program": "The DFT code and BoltzTraP2 26.3.1", "known_error": "In our only tests with gaps over 1 eV in r²SCAN, on three oxides and TiCoSb, whose gaps reach 2.2 eV, it fell short of all 14 measured coefficients, typically by a third. Our checks add no k-points between the lines that a note describes, so a value can occasionally be off by several times what they show, above all where many bands cross near an edge, as in a supercell."}, "notes": ["Each mass is that of one parabolic band with as many holes and the same conductivity or Seebeck coefficient.", "The values without an axis are for grains of all orientations side by side. In so low a symmetry the axes are the conductivity's principal ones, which are found anew at each doping and temperature.", "While one sign of carrier conducts, the coefficient depends on how the relaxation time changes with energy, and not on its length. The second set of values has scattering in proportion to the density of states, which in doped crystals missed measurements by more, nearly always falling short, and sometimes had the wrong sign.", "Doping only moves the Fermi level in the static crystal's bands, which is crude at 10²¹ per cm³. Phonon drag and polarons are left out, and whether the crystal can be so doped or so heated isn't calculated.", "The remaining notes are on the crystal's structure and ground state.", "r²SCAN puts Cu's and Ag's filled d levels too high, so such a compound's gap is typically 0.6 to 1.1 eV too narrow, and can close."], "caution": "Some of these results are doubtful; see the notes after them.", "values": {"net_doping_per_cm3": [1e+18, 1e+19, 1e+20, 1e+21], "seebeck_coefficient_microvolt_per_K": {"300 K": [645, 448, 261, 110], "600 K": [746, 548, 351, 164], "900 K": [783, 586, 388, 193]}, "seebeck_coefficient_with_scattering_by_density_of_states_microvolt_per_K": {"300 K": [552, 354, 167, 55], "600 K": [675, 477, 283, 123], "900 K": [734, 544, 348, 168]}, "seebeck_coefficient_by_axis_microvolt_per_K": {"best conducting": {"300 K": [613, 416, 295, 133], "600 K": [774, 575, 378, 182], "900 K": [801, 604, 406, 206]}, "second": {"300 K": [680, 483, 228, 83], "600 K": [715, 517, 321, 138], "900 K": [757, 562, 365, 172]}, "third": {"300 K": [647, 449, 255, 87], "600 K": [726, 528, 331, 143], "900 K": [767, 570, 372, 179]}}, "conductivity_over_relaxation_time_1e18_per_ohm_m_s": {"300 K": [0.019, 0.19, 1.9, 15], "600 K": [0.015, 0.15, 1.4, 13], "900 K": [0.012, 0.12, 1.2, 11]}, "conductivity_over_relaxation_time_by_axis_1e18_per_ohm_m_s": {"best conducting": {"300 K": [0.024, 0.23, 2.2, 24], "600 K": [0.022, 0.22, 2.2, 21], "900 K": [0.02, 0.2, 2.0, 19]}, "second": {"300 K": [0.022, 0.22, 2.1, 14], "600 K": [0.014, 0.13, 1.3, 10], "900 K": [0.0098, 0.097, 0.96, 8.2]}, "third": {"300 K": [0.013, 0.13, 1.2, 9.0], "600 K": [0.0087, 0.087, 0.85, 6.9], "900 K": [0.0066, 0.065, 0.64, 5.6]}}, "undoped_seebeck_coefficient_microvolt_per_K": {"900 K": -348}, "undoped_seebeck_coefficient_with_scattering_by_density_of_states_microvolt_per_K": {"900 K": -771}, "undoped_seebeck_coefficient_by_axis_microvolt_per_K": {"best conducting": {"900 K": null}, "second": {"900 K": null}, "third": {"900 K": 341}}, "undoped_conductivity_over_relaxation_time_1e18_per_ohm_m_s": {"900 K": 0.00076}, "undoped_conductivity_over_relaxation_time_by_axis_1e18_per_ohm_m_s": {"best conducting": {"900 K": 0.001}, "second": {"900 K": 0.001}, "third": {"900 K": 0.00024}}, "undoped_carriers_of_each_sign_per_cm3": {"900 K": 1.9e+16}, "fermi_level_below_the_valence_band_top_eV": {"300 K": [-0.12, -0.06, 0.0, 0.09], "600 K": [-0.32, -0.2, -0.08, 0.06], "900 K": [-0.54, -0.36, -0.18, 0.02]}, "conductivity_mass_in_electron_masses": {"300 K": [1.4, 1.5, 1.5, 1.8], "600 K": [1.9, 1.9, 2.0, 2.2], "900 K": [2.3, 2.3, 2.4, 2.6]}, "seebeck_mass_in_electron_masses": {"300 K": [3.2, 3.3, 3.4, 4.0], "600 K": [3.5, 3.5, 3.5, 3.5], "900 K": [3.2, 3.2, 3.2, 3.0]}, "highest_power_factor_over_relaxation_time_1e10_W_per_m_K2_s": {"300 K": 20, "600 K": 34, "900 K": 41}, "doping_at_that_power_factor_per_cm3": {"300 K": 6e+20, "600 K": 9e+20, "900 K": 1e+21}, "seebeck_coefficient_at_that_power_factor_microvolt_per_K": {"300 K": 138, "600 K": 176, "900 K": 193}, "gap_of_these_bands_eV": 1.57}, "structure": {"cell": {"a": 12.796, "b": 4.627, "c": 13.274, "beta": 98.65}, "sites": [["Ag", "4a", 0, 0, 0], ["Ag", "4e", 0, 0.4918, 0.25], ["Sb", "8f", 0.2451, 0.0244, 0.8722], ["S", "8f", 0.1087, 0.3075, 0.4142], ["S", "8f", 0.1439, 0.1522, 0.699]], "relaxed_in": "r²SCAN", "starting_structure": "a measured one from the Crystallography Open Database"}, "ground_state": {"method": "r²SCAN", "program": "dft", "energy_above_hull_meV_per_atom": 0, "magnetic_order": "none"}, "notes_on_the_results": {"notes": ["The bands have a gap of 1.57 eV, against a gap of 1.60 eV without spin–orbit coupling.", "The sums count the calculated bands' states within 1.2 eV of the band edges, with BoltzTraP2's limit on the Fermi function's argument (fd._FD_XMAX) set to 60. For the second set, our script finds the mean squared velocity at each energy in bins of 0.005 meV, on up to eight randomly shifted k-meshes.", "BoltzTraP2 interpolated the bands from 1,596 k-points that symmetry leaves distinct, and misses further points near the edges by about 1 meV. The crystal's lattice planes lie up to 13.1 Å apart, so each k-point near a band edge was put on a line of 16 across the zone, at right angles to those planes. As a check, the sums were repeated with lines of half as many, and with a Fourier series that is smoother from one line to the next, each time with other random shifts. That changes the given tables of Seebeck coefficients and conductivities by 2% or less, with a coefficient's size taken as at least 86 μV/K and at most 500. Any that it changes by over 5%, or doesn't give, is null, as is an axis's coefficient wherever its conductivity is. So is any mass or power factor that rests on one, or itself changes by over 10%, or whose best doping isn't settled.", "The undoped values hang on the gap, and the coefficient above all on the assumption that electrons and holes have the same relaxation time. At 900 K they hold only for a perfect crystal, since a real one's defects can outnumber so few carriers. At 300 and 600 K so few carriers cross the gap that they aren't given.", "The highest power factor is sought among the dopings of 10¹⁷ to 10²¹ per cm³ that give the coefficient the carriers' own sign, and leave the Fermi level within 0.5 eV of the gap. At 900 K it is still rising at one of those limits.", "The remaining notes are on the crystal's structure and ground state.", "Learned potentials relaxed some other structures of this formula and put them higher, and DFT didn't calculate them, so one may still be lower."]}, "run_times": {"this_property": ["r²SCAN+SOC single point with band energies, 10 runs (16 atoms, 30 k-points): from 36 s (bands at 35 k-points) to 21 min (bands at 209 k-points) on 16 vCPUs, summing to 45 min.", "BoltzTraP2, band interpolation and Boltzmann transport, 3 runs (16 atoms, 15 bands): from 19 s (804 irreducible k-points) to 43 s (1,596 irreducible k-points) on 4 vCPUs (AMD EPYC), summing to 1.7 min.", "Together these used 12 vCPU-hours."]}}